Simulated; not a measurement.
{"formula": "Cs2LiCuCl6", "space_group": "I4/mmm", "property": "band gap", "method": {"name": "HSE06, without phonons or spin–orbit coupling, but for the values that name the coupling", "program": "dft", "known_error": "In our one test on a compound with trivalent Cu, Ag or Au, the mixed-valent AgO, HSE06's gap was a few tenths of an eV narrower than the measured one, though it often overstates other metals' gaps between d levels."}, "notes": ["If this gap lies between the filled and the empty d levels of Cu, HSE06 may overstate it, since in pyrite it sets such levels over 1 eV farther apart than GW does (Zhang and Jiang, 2021, Front. Chem. 9, 747972).", "Coordinates of k are in the reciprocal axes of the conventional cell."], "values": {"band_gap_eV": 1.4, "gap_type": "indirect", "valence_top_at": "Γ", "conduction_bottom_at": "zone-boundary point k = (0.5, 0.5, 0.5)", "least_direct_gap_eV": 1.51, "least_direct_gap_at": "zone-boundary point k = (0.5, 0.5, 0)", "band_gap_with_spin_orbit_eV": 1.38}, "structure": {"cell": {"a": 7.049, "c": 10.522}, "sites": [["Cs", "4d", 0, 0.5, 0.25], ["Li", "2a", 0, 0, 0], ["Cu", "2b", 0, 0, 0.5], ["Cl", "4e", 0, 0, 0.2144], ["Cl", "8h", 0.2802, 0.2802, 0]], "relaxed_in": "r²SCAN+rVV10", "starting_structure": "a calculated one, made by putting other elements into a structure from the Materials Project or the Crystallography Open Database and relaxing it with the learned potential PET-OMat"}, "ground_state": {"method": "r²SCAN+rVV10", "program": "dft", "energy_above_hull_meV_per_atom": 24, "band_gap_eV": 0.67, "magnetic_order": "none"}, "notes_on_the_results": {"notes": ["The gap with spin–orbit coupling is HSE06's, less the 0.02 eV that the coupling takes from the gap in r²SCAN on this structure.", "In hindsight, the test on AgO probably shows no error of HSE06's."]}, "run_times": {"this_property": ["HSE06 single point with band energies (10 atoms, 75 k-points, bands at 5 k-points): 25 s on 16 vCPUs (Intel Xeon).", "r²SCAN single point, 2 runs (10 atoms): 5 s (75 k-points) and 15 s (144 k-points) on 4 vCPUs (Intel Xeon).", "r²SCAN single point with band energies, 2 runs (10 atoms, 5×5×5 k-mesh): 9 s (bands at 38 k-points) and 24 s (bands at 61 k-points) on 4 vCPUs (Intel Xeon).", "r²SCAN+SOC single point with band energies (10 atoms, 75 k-points, with a search for the band edges over many further k-points): 14 s on 16 vCPUs (Intel Xeon).", "Together these used 14 vCPU-minutes.", "Of these, the runs added for a study of the band edges with spin–orbit coupling (methods run: r²SCAN, r²SCAN+SOC) used 7.3 vCPU-minutes.", "A calculation may also rest on runs that weren't added for it."]}}